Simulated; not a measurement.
{"material": "amorphous Al₀.₈Si₀.₂O₁.₆ on InSb", "family": "amorphous insulators on silicon, germanium and other cubic channels", "design": {"channel": "InSb", "host": "Al", "guest": "Si", "share": 0.2, "nitrogen": 0}, "what": "one cell of amorphous Al₀.₈Si₀.₂O₁.₆", "formula": "Al36O72Si9", "method": "Quenched from the melt with the learned potential PET-MAD, which also gave the vibrations, and relaxed with its cell in r²SCAN (our DFT code). The gap with vibrations is from one snapshot, so its difference from the gap at rest is noisy. A gap is at Γ. It passes over one filled level for every 20 anions, and up to as many empty ones that are spread over fewer than ten atoms. Our DFT code is version 0.2.0, and VASP is version 6.6.1, in our patched build r10. PET-MAD gives forces in two ways, as the gradient of its energy and by a quicker direct prediction, which needn't agree with it. This cell was quenched with the gradient, and the glasses in the method's own check against measurements with the direct forces. The optical permittivity is from r²SCAN in VASP.", "check_against_measurements": {"summary": "This method failed its check, against internal photoemission from one group on 12 channels and photoemission from seven groups on silicon. Between channels, a change in the insulator's conduction edge over the channel's valence edge was 0.68 eV off (root mean square), where 0.5 was allowed and predicting no change gives 0.70. A change of insulator was 0.69 eV off for electrons, against 0.64, and 0.87 for holes, against 0.92. Without silica, both were about twice as far off as predicting no change. Against internal photoemission, the conduction edges of insulators other than silica lay 0.5 eV too low on silicon, on average, and 0.5 eV too high on germanium. Barriers for holes were 0.7 eV too high on average, and Al₂O₃'s and HfO₂'s on silicon 0.9 to 2.3 eV too high. Nine of the alloy channels weren't compared, SiGe among them. The channel's gap, which the barrier for electrons subtracts, is unchecked, as are the density, the permittivity and the bonds.", "properties": {}}, "caveats": ["By our own rule, a cell is partly crystallised if its cations' strongest Bragg peak is over half a perfect crystal's. Glassy ones have 0.15 to 0.4 of it, and some lie between.", "The hybrid's gaps of these glasses can miss those of real films by about 2 eV either way. Silica's is 9.9 eV against a measured 8.9 (Afanas'ev and Stesmans, 2000)."], "quench_ps": 13.8, "partly_crystallised": false, "density_g_cm3": 2.569, "optical_permittivity_zz": 2.421, "gap_ev": {"r2scan": 4.646, "hse06": 5.751, "dielectric_dependent_pbe0": 8.155, "dielectric_dependent_pbe0_with_vibrations": 8.1}, "cations": {"Al": {"anions_around": 4.361, "median_bond_angstrom": 1.794}, "Si": {"anions_around": 4.0, "median_bond_angstrom": 1.619}}, "largest_force_left_ev_angstrom": 0.034, "structure_from_learned_potential": {"lattice_angstrom": [[11.599, 0.0, 0.0], [0.0, 11.599, 0.0], [0.0, 0.0, 11.599]], "sites_fractional": [["O", 0.3562, 0.5251, 0.0428], ["O", 0.1577, 0.3321, 0.3305], ["O", 0.7927, 0.7413, 0.9407], ["O", 0.108, 0.2996, 0.0188], ["Al", 0.4459, 0.6927, 0.5055], ["O", 0.2943, 0.5391, 0.287], ["O", 0.0205, 0.0997, 0.9358], ["Al", 0.8312, 0.5802, 0.1967], ["Al", 0.8025, 0.9788, 0.6388], ["Al", 0.4116, 0.3628, 0.0537], ["O", 0.6164, 0.077, 0.1306], ["Al", 0.5785, 0.0136, 0.8143], ["Al", 0.0045, 0.619, 0.417], ["O", 0.274, 0.8945, 0.7829], ["Al", 0.8988, 0.486, 0.5846], ["O", 0.2852, 0.4751, 0.7599], ["Al", 0.6979, 0.7773, 0.2944], ["Al", 0.432, 0.6397, 0.9743], ["Al", 0.9386, 0.3148, 0.7709], ["Al", 0.121, 0.3242, 0.1746], ["O", 0.7649, 0.5484, 0.5586], ["O", 0.8567, 0.0735, 0.534], ["O", 0.7572, 0.2584, 0.2513], ["O", 0.7206, 0.6858, 0.4098], ["Al", 0.3875, 0.8447, 0.8682], ["Al", 0.2386, 0.5277, 0.1414], ["O", 0.8241, 0.9728, 0.08], ["O", 0.0231, 0.8724, 0.2323], ["O", 0.796, 0.8747, 0.5266], ["O", 0.4257, 0.204, 0.0573], ["O", 0.0922, 0.2655, 0.7934], ["Al", 0.7918, 0.7176, 0.5451], ["O", 0.4822, 0.3967, 0.6674], ["Si", 0.2076, 0.9592, 0.6817], ["Si", 0.4404, 0.8784, 0.3256], ["O", 0.498, 0.1631, 0.54], ["Al", 0.3008, 0.6164, 0.7317], ["Al", 0.9158, 0.2054, 0.5718], ["O", 0.8853, 0.5372, 0.0615], ["O", 0.5568, 0.8143, 0.291], ["O", 0.3923, 0.7816, 0.0151], ["O", 0.3652, 0.7634, 0.3823], ["O", 0.6824, 0.038, 0.916], ["O", 0.5334, 0.7935, 0.5594], ["O", 0.4702, 0.1189, 0.7899], ["Al", 0.5277, 0.1899, 0.1693], ["Si", 0.6924, 0.9977, 0.0476], ["O", 0.9494, 0.6963, 0.8112], ["O", 0.279, 0.0696, 0.6274], ["O", 0.0573, 0.5547, 0.9158], ["O", 0.4435, 0.9787, 0.42], ["O", 0.6145, 0.8717, 0.0586], ["Si", 0.526, 0.0959, 0.4208], ["Al", 0.1752, 0.7264, 0.5747], ["Si", 0.0447, 0.7452, 0.1851], ["O", 0.9899, 0.4932, 0.7074], ["Si", 0.884, 0.2167, 0.2852], ["O", 0.1489, 0.6575, 0.7149], ["O", 0.2891, 0.3589, 0.1656], ["O", 0.8742, 0.3415, 0.6281], ["O", 0.6169, 0.3889, 0.4221], ["Al", 0.6053, 0.8373, 0.6754], ["Al", 0.6732, 0.7291, 0.0339], ["O", 0.7958, 0.8877, 0.3015], ["Al", 0.7911, 0.9934, 0.4143], ["O", 0.6568, 0.0553, 0.4129], ["O", 0.9413, 0.6755, 0.54], ["O", 0.4238, 0.9861, 0.9584], ["O", 0.1455, 0.6748, 0.4334], ["O", 0.0996, 0.044, 0.7205], ["O", 0.8825, 0.9302, 0.7652], ["O", 0.9113, 0.3654, 0.9052], ["O", 0.9011, 0.1635, 0.7294], ["O", 0.3107, 0.2629, 0.6981], ["Al", 0.0011, 0.4332, 0.0039], ["Al", 0.8967, 0.9522, 0.2081], ["Al", 0.4588, 0.9012, 0.0802], ["Al", 0.6567, 0.3663, 0.2745], ["O", 0.8876, 0.0755, 0.2993], ["O", 0.5253, 0.8673, 0.8017], ["Al", 0.9254, 0.6553, 0.9687], ["Al", 0.9699, 0.0518, 0.8047], ["O", 0.3675, 0.3696, 0.4482], ["Al", 0.0565, 0.3304, 0.4407], ["O", 0.9838, 0.2632, 0.2016], ["Al", 0.6733, 0.5382, 0.4347], ["O", 0.5763, 0.6274, 0.9948], ["O", 0.7419, 0.4966, 0.2858], ["O", 0.9619, 0.6484, 0.2696], ["Al", 0.4923, 0.4105, 0.5144], ["Si", 0.1162, 0.1996, 0.9211], ["O", 0.6591, 0.9842, 0.6853], ["Al", 0.4074, 0.1501, 0.6534], ["O", 0.3201, 0.6686, 0.5897], ["O", 0.1784, 0.6957, 0.1952], ["Si", 0.3794, 0.3744, 0.7599], ["O", 0.7337, 0.7516, 0.6947], ["O", 0.3859, 0.9247, 0.2076], ["O", 0.0052, 0.7423, 0.0555], ["O", 0.0787, 0.2389, 0.5631], ["Al", 0.8313, 0.7902, 0.8026], ["O", 0.5208, 0.565, 0.4814], ["O", 0.2429, 0.1479, 0.906], ["O", 0.0967, 0.4734, 0.1315], ["Al", 0.2532, 0.6776, 0.3266], ["O", 0.922, 0.2598, 0.4166], ["Al", 0.1703, 0.191, 0.678], ["Al", 0.389, 0.1339, 0.9277], ["O", 0.3829, 0.6836, 0.8332], ["O", 0.4906, 0.1759, 0.3121], ["O", 0.7411, 0.7001, 0.1684], ["Si", 0.0421, 0.5943, 0.7825], ["O", 0.4139, 0.3441, 0.8937], ["O", 0.5458, 0.3486, 0.1636], ["O", 0.1625, 0.8711, 0.586], ["O", 0.0009, 0.4727, 0.4621], ["Al", 0.3013, 0.3874, 0.3219]]}, "structure_after_r2scan": {"lattice_angstrom": [[11.249, 0.093, 0.04], [0.093, 11.745, 0.119], [0.04, 0.119, 11.629]], "sites_fractional": [["O", 0.3544, 0.5239, 0.0389], ["O", 0.1596, 0.3311, 0.3316], ["O", 0.7888, 0.7437, 0.9445], ["O", 0.1058, 0.2962, 0.0197], ["Al", 0.44, 0.7022, 0.5066], ["O", 0.3026, 0.5336, 0.2828], ["O", 0.0194, 0.0959, 0.9414], ["Al", 0.8329, 0.5822, 0.1968], ["Al", 0.8027, 0.9848, 0.6457], ["Al", 0.4143, 0.3662, 0.0562], ["O", 0.638, 0.0879, 0.1282], ["Al", 0.5697, 0.0095, 0.8289], ["Al", 0.0045, 0.6158, 0.4156], ["O", 0.2661, 0.8882, 0.777], ["Al", 0.8972, 0.4701, 0.5917], ["O", 0.2748, 0.4723, 0.7545], ["Al", 0.7076, 0.7829, 0.2991], ["Al", 0.4276, 0.6416, 0.9736], ["Al", 0.9238, 0.2976, 0.7816], ["Al", 0.1232, 0.3229, 0.1751], ["O", 0.777, 0.5565, 0.5622], ["O", 0.8558, 0.0748, 0.535], ["O", 0.7503, 0.2606, 0.2588], ["O", 0.7325, 0.6916, 0.4156], ["Al", 0.3817, 0.8243, 0.8472], ["Al", 0.2356, 0.5276, 0.1413], ["O", 0.8343, 0.9628, 0.0838], ["O", 0.0371, 0.8669, 0.2269], ["O", 0.7977, 0.8793, 0.5351], ["O", 0.4413, 0.2138, 0.0572], ["O", 0.085, 0.2575, 0.7962], ["Al", 0.8038, 0.7244, 0.5507], ["O", 0.4818, 0.4008, 0.6687], ["Si", 0.2023, 0.9564, 0.6742], ["Si", 0.4375, 0.8804, 0.3166], ["O", 0.4953, 0.157, 0.5319], ["Al", 0.2944, 0.612, 0.7221], ["Al", 0.9122, 0.203, 0.5743], ["O", 0.878, 0.5349, 0.0613], ["O", 0.5639, 0.8231, 0.2949], ["O", 0.3854, 0.7895, 0.9974], ["O", 0.3661, 0.7644, 0.3748], ["O", 0.6955, 0.0269, 0.9129], ["O", 0.5217, 0.8053, 0.5612], ["O", 0.4785, 0.1292, 0.7845], ["Al", 0.5464, 0.1988, 0.1684], ["Si", 0.7009, 0.9969, 0.0478], ["O", 0.9388, 0.6855, 0.8108], ["O", 0.2792, 0.0674, 0.6282], ["O", 0.0541, 0.5465, 0.9155], ["O", 0.4312, 0.9838, 0.4043], ["O", 0.6134, 0.8774, 0.0631], ["Si", 0.5213, 0.094, 0.4124], ["Al", 0.1427, 0.7268, 0.5684], ["Si", 0.0493, 0.7408, 0.1801], ["O", 0.9913, 0.4886, 0.7059], ["Si", 0.8821, 0.2163, 0.2888], ["O", 0.141, 0.6591, 0.7158], ["O", 0.291, 0.3569, 0.1655], ["O", 0.8643, 0.3325, 0.638], ["O", 0.6229, 0.3987, 0.432], ["Al", 0.6044, 0.845, 0.671], ["Al", 0.671, 0.736, 0.0426], ["O", 0.812, 0.8862, 0.3108], ["Al", 0.7953, 0.9922, 0.4185], ["O", 0.6549, 0.0481, 0.4059], ["O", 0.9656, 0.6948, 0.5391], ["O", 0.4494, 0.0086, 0.9535], ["O", 0.1485, 0.6687, 0.4245], ["O", 0.095, 0.0421, 0.7213], ["O", 0.8852, 0.924, 0.7683], ["O", 0.901, 0.3597, 0.9097], ["O", 0.8895, 0.152, 0.7353], ["O", 0.308, 0.2617, 0.6937], ["Al", 0.9946, 0.4279, 0.0043], ["Al", 0.9081, 0.9527, 0.2123], ["Al", 0.4523, 0.9067, 0.0644], ["Al", 0.6561, 0.3759, 0.2831], ["O", 0.8925, 0.0766, 0.3005], ["O", 0.5229, 0.8635, 0.8007], ["Al", 0.9221, 0.651, 0.9683], ["Al", 0.9665, 0.0441, 0.8141], ["O", 0.3695, 0.3749, 0.4511], ["Al", 0.0565, 0.3294, 0.4419], ["O", 0.982, 0.2649, 0.2036], ["Al", 0.6792, 0.5474, 0.4398], ["O", 0.5727, 0.6351, 0.0083], ["O", 0.7453, 0.5023, 0.2919], ["O", 0.9648, 0.6464, 0.2675], ["Al", 0.4922, 0.4227, 0.518], ["Si", 0.1159, 0.1958, 0.9255], ["O", 0.6552, 0.9866, 0.6914], ["Al", 0.4101, 0.1491, 0.6506], ["O", 0.3089, 0.6716, 0.5841], ["O", 0.1861, 0.6856, 0.1868], ["Si", 0.3729, 0.372, 0.7562], ["O", 0.7313, 0.7512, 0.6945], ["O", 0.3811, 0.9169, 0.1951], ["O", 0.0062, 0.7351, 0.0523], ["O", 0.0759, 0.2375, 0.5656], ["Al", 0.8256, 0.7891, 0.8054], ["O", 0.5225, 0.5757, 0.4858], ["O", 0.2476, 0.1471, 0.9101], ["O", 0.0928, 0.4692, 0.1311], ["Al", 0.2607, 0.6709, 0.3217], ["O", 0.9184, 0.2609, 0.4192], ["Al", 0.1678, 0.1861, 0.6813], ["Al", 0.4009, 0.1561, 0.9238], ["O", 0.3815, 0.671, 0.8266], ["O", 0.4911, 0.1809, 0.3064], ["O", 0.7446, 0.7054, 0.1739], ["Si", 0.0378, 0.5871, 0.7823], ["O", 0.4058, 0.3358, 0.8904], ["O", 0.5487, 0.3594, 0.1686], ["O", 0.1544, 0.8723, 0.5796], ["O", 0.9968, 0.4711, 0.4657], ["Al", 0.3079, 0.3839, 0.3208]]}, "run_times": ["r²SCAN and HSE06 on the channel's crystal in our DFT code (8 atoms): 59 s on 16 vCPUs (AMD EPYC).", "melt and quench of the insulator on the channel with PET-MAD, 10 runs (308 atoms): 777 to 3,212 s each on 16 vCPUs (AMD EPYC, Intel Xeon).", "r²SCAN relaxation of the stack in our DFT code, 10 runs (308 atoms): 251 to 1,322 s each on 16 vCPUs (AMD EPYC, Intel Xeon).", "melt, quench and vibrations of the glass with PET-MAD, on its energy's gradient, 6 runs (117 atoms): 5,749 to 5,872 s each on 4 vCPUs (AMD EPYC).", "r²SCAN relaxation of the glass in our DFT code, 6 runs (117 atoms): 71 to 146 s each on 16 vCPUs (AMD EPYC).", "levels of the glass in our DFT code, once with HSE06 and twice with dielectric-dependent PBE0, 6 runs (117 atoms): 137 to 496 s each on 16 vCPUs (AMD EPYC, Intel Xeon)."]}